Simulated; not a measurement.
{"material": "amorphous SiO₂/largely crystalline HfO₂ with an oxide layer of 75% Ge and 25% Ba", "family": "dipole layers between amorphous silica and largely crystalline hafnia", "design": {"dopant": "Ba", "codopant": "Ge", "share": 75}, "added_cations_1e14_per_cm2": {"Ba": 1.81, "Ge": 5.44}, "method": "Learned potentials made this structure. NEP89 quenched the two films, and PET-MAD relaxed them, and then, with every mass set to 25 u, melted the middle of the stack at 5000 K, held it at 3200 K for 4.5 ps, cooled it to 1400 K in 9 ps and then to 100 K, and relaxed it. r²SCAN at 500 eV (PAW, Γ point, dipole correction) then relaxed it for up to 12 steps, towards 0.12 eV/Å. Atoms tagged 0 stayed where the potentials put them, and those tagged 2 moved as one body. The undoped stacks' and crystalline oxides' values were calculated beforehand in the DFT code, with the same PAW files. A threshold shift is the vacuum step of a blank, which is the same stack with a layer of HfO₂, less this stack's.", "check_against_measurements": "This method missed its check: for six elements, differences between mean shifts were 0.32 V off, where 0.25 was allowed and predicting no change gives 0.44. That supports a large change's direction, and not its size. The other quantities are unchecked. No measured shift was compared for Ba. No measured shift was compared for Ge.", "limits": "There is no silicon channel, gate metal or fixed charge, and the layer was put at the interface by hand. The potentials have no explicit long-range electrostatics. PET-MAD's energies favour large dipoles more than r²SCAN's do, so it probably exaggerates differences between layers. The slab's free faces can set its gap. The melt's height is fixed by an assumed volume for each oxide, which the added thickness mostly repeats.", "note": "This is one small glass. Its step scatters from glass to glass by 0.6 to 1.2 V, depending on the layer, so only the mean of many is a prediction. A state's shares are as the DFT code divides it among the atoms, and another division would give other shares.", "zero_of_the_shifts": "The blank only adds HfO₂ to HfO₂, which should shift nothing, yet its vacuum step lies 0.26 ± 0.05 V from that of the stack with no layer, for an unknown cause. So the zero of these shifts is unsure by about that much, and those from the blank were mostly more negative than the measured ones.", "threshold_shift_of_all_cells_V": {"mean": -0.513, "standard_error": 0.077, "cells": 126, "mean_from_the_stack_with_no_layer": -0.243}, "r2SCAN": {"vacuum_step_hafnia_less_silica_eV": -0.205, "slab_gap_eV": 3.731, "highest_filled_state_shares": {"O": 0.95, "Si": 0.0, "Hf": 0.05, "Ba": 0.0, "Ge": 0.0}, "lowest_empty_state_shares": {"O": 0.64, "Si": 0.04, "Hf": 0.12, "Ba": 0.06, "Ge": 0.14}, "threshold_shift_V": -0.85, "largest_force_left_eV_per_angstrom": 0.561, "dopants": {"Ba": {"effective_coordination_number": 5.1, "oxygen_bond_angstrom": 2.682, "share_of_its_oxygens_on_Si": 0.0, "share_of_its_oxygens_on_Hf": 0.91}, "Ge": {"effective_coordination_number": 4.21, "oxygen_bond_angstrom": 1.773, "share_of_its_oxygens_on_Si": 0.04, "share_of_its_oxygens_on_Hf": 0.92}}, "Si_O_Si_bridges": 46, "oxygens_on_one_Si": 4, "O_O_bonds": 0}, "structure_from_the_learned_potentials": {"cell_angstrom": [10.5, 10.5, 29.0], "elements": "O Si O O O Si Si Si Si O O Si O O Si O O Si O O O Si O O O O O Si Si Si O O O O O Si O Si O Si O O O Si Si O O O Si Si O O Si O Si O O O O O O Si O O Si O O O O O O Si Hf O O Hf O Hf O Hf O O Hf O Hf O O O O O Hf Hf Hf O O Hf O O O Hf O Hf O Hf O O O O Hf Hf Hf Hf O Hf O O O Hf O O O O O Hf O Hf O O O O Hf O O O O Hf O O O O O Hf O O O O O O O Ba O O O O O Ge Ge Ge Ge Ge Ge O Ba O O O", "tags": "0001011010000111101011011110001101000101110000011001111010000110010101112222112111222211111122212211222211112211122221122121221111122111212222111111111111111111111111", "positions_angstrom": [[9.705, 2.914, 5.228], [5.353, 4.503, 6.639], [2.316, 9.972, 5.753], [6.279, 3.558, 10.473], [0.91, 6.389, 7.569], [9.296, 6.159, 11.98], [5.352, 0.217, 12.794], [0.956, 6.766, 5.969], [1.602, 7.101, 11.601], [6.154, 0.969, 7.834], [7.594, 1.298, 5.666], [10.492, 2.656, 8.378], [0.578, 3.699, 7.283], [7.672, 8.562, 10.099], [5.02, 2.645, 10.923], [1.535, 7.244, 9.985], [2.073, 10.288, 10.508], [9.18, 1.547, 6.005], [5.438, 9.854, 9.704], [6.654, 5.392, 6.26], [1.374, 3.299, 11.447], [2.353, 9.93, 12.108], [1.204, 1.643, 8.756], [6.231, 8.863, 20.214], [8.951, 10.278, 12.763], [5.521, 1.682, 12.093], [9.723, 4.599, 12.09], [7.882, 5.614, 7.265], [3.874, 9.891, 6.289], [2.011, 6.292, 8.754], [1.238, 10.424, 13.21], [6.348, 6.22, 9.908], [5.508, 2.968, 6.122], [2.398, 5.717, 11.979], [10.183, 0.298, 5.655], [0.75, 9.684, 6.218], [4.953, 0.424, 5.587], [7.714, 7.069, 9.563], [9.308, 1.839, 7.603], [2.496, 4.38, 11.035], [10.103, 10.483, 10.182], [3.905, 3.707, 11.416], [0.666, 5.363, 5.146], [6.073, 1.426, 6.269], [3.725, 6.947, 6.452], [9.153, 5.271, 6.42], [5.13, 4.514, 8.26], [2.296, 4.848, 9.485], [10.262, 3.348, 11.257], [10.303, 4.247, 5.962], [4.221, 5.457, 5.994], [9.939, 3.42, 9.678], [0.964, 0.086, 9.278], [7.658, 0.568, 10.647], [6.319, 4.69, 9.343], [3.804, 10.355, 7.853], [9.596, 2.023, 11.855], [2.442, 7.147, 5.516], [4.506, 8.368, 6.214], [0.769, 9.697, 7.851], [0.193, 8.203, 5.752], [6.739, 9.732, 10.62], [6.084, 9.457, 12.059], [7.91, 7.113, 7.915], [4.909, 0.551, 8.803], [2.454, 8.31, 12.213], [7.689, 4.542, 8.486], [4.4, 1.799, 9.685], [3.37, 6.848, 8.048], [3.752, 10.481, 12.718], [8.9, 6.383, 10.42], [9.13, 0.554, 11.356], [0.886, 6.48, 23.415], [0.878, 2.478, 21.847], [0.886, 5.003, 22.031], [4.384, 1.226, 23.428], [10.255, 0.161, 15.819], [9.827, 10.291, 18.017], [2.636, 5.329, 23.848], [4.318, 2.325, 19.787], [2.539, 3.502, 16.498], [9.884, 6.288, 15.556], [6.134, 3.889, 22.321], [6.136, 0.078, 23.854], [0.883, 1.223, 23.427], [7.882, 10.256, 22.033], [5.819, 9.983, 16.544], [6.067, 1.172, 19.814], [2.602, 8.809, 20.282], [0.477, 4.621, 18.125], [6.135, 4.822, 18.445], [5.974, 10.074, 18.588], [7.885, 6.479, 23.418], [4.381, 7.727, 21.84], [0.884, 10.258, 22.026], [8.007, 6.032, 15.026], [2.633, 2.52, 23.802], [7.88, 2.479, 21.842], [4.379, 5.922, 18.118], [3.856, 2.032, 16.433], [6.137, 7.769, 23.795], [7.884, 1.228, 23.426], [4.385, 10.254, 22.039], [2.634, 3.888, 22.326], [9.238, 3.67, 20.144], [9.886, 1.619, 18.522], [2.875, 0.964, 20.183], [8.266, 4.072, 14.887], [6.134, 9.141, 22.323], [9.634, 9.144, 22.312], [8.142, 0.091, 14.54], [0.807, 7.895, 19.654], [2.087, 6.169, 16.55], [4.385, 6.474, 23.423], [2.628, 7.772, 23.793], [9.627, 2.524, 23.804], [7.88, 7.729, 21.833], [2.607, 4.769, 18.24], [6.486, 4.944, 16.324], [9.636, 5.334, 23.845], [4.384, 5.003, 22.032], [9.561, 9.064, 19.924], [9.635, 7.774, 23.783], [4.217, 7.302, 19.72], [4.381, 2.475, 21.842], [2.633, 9.14, 22.318], [4.171, 8.902, 18.498], [6.089, 6.352, 19.89], [7.898, 0.208, 18.454], [8.112, 5.663, 18.467], [7.806, 7.443, 19.721], [9.636, 0.08, 23.843], [6.135, 5.328, 23.846], [4.528, 3.388, 18.012], [5.401, 2.73, 15.417], [7.929, 2.109, 19.495], [2.63, 0.077, 23.846], [2.476, 0.801, 15.579], [7.884, 5.006, 22.03], [0.887, 7.728, 21.829], [6.131, 2.52, 23.797], [9.633, 3.891, 22.326], [7.373, 3.082, 17.802], [9.796, 6.49, 20.09], [6.188, 7.198, 15.254], [2.297, 6.483, 19.435], [1.334, 9.801, 18.361], [0.124, 7.069, 12.248], [8.072, 1.704, 15.653], [4.119, 5.641, 15.123], [8.232, 8.839, 15.472], [10.451, 7.834, 17.732], [4.103, 0.838, 18.064], [2.884, 3.832, 20.024], [8.169, 6.426, 13.095], [9.641, 5.016, 19.138], [2.902, 10.178, 19.038], [0.71, 7.188, 16.287], [7.067, 3.181, 15.936], [1.271, 10.178, 14.987], [6.676, 8.53, 16.237], [7.102, 8.173, 17.927], [10.482, 3.0, 16.07], [6.175, 3.646, 20.122], [6.21, 0.285, 14.135], [1.45, 8.457, 15.262]]}, "structure_after_r2SCAN": {"cell_angstrom": [10.5, 10.5, 29.0], "elements": "O Si O O O Si Si Si Si O O Si O O Si O O Si O O O Si O O O O O Si Si Si O O O O O Si O Si O Si O O O Si Si O O O Si Si O O Si O Si O O O O O O Si O O Si O O O O O O Si Hf O O Hf O Hf O Hf O O Hf O Hf O O O O O Hf Hf Hf O O Hf O O O Hf O Hf O Hf O O O O Hf Hf Hf Hf O Hf O O O Hf O O O O O Hf O Hf O O O O Hf O O O O Hf O O O O O Hf O O O O O O O Ba O O O O O Ge Ge Ge Ge Ge Ge O Ba O O O", "tags": "0001011010000111101011011110001101000101110000011001111010000110010101112222112111222211111122212211222211112211122221122121221111122111212222111111111111111111111111", "positions_angstrom": [[9.705, 2.914, 5.228], [5.353, 4.503, 6.639], [2.316, 9.972, 5.753], [6.235, 3.58, 10.492], [0.91, 6.389, 7.569], [9.212, 6.206, 11.876], [5.348, 0.195, 12.774], [0.956, 6.766, 5.969], [1.545, 7.108, 11.577], [6.154, 0.969, 7.834], [7.594, 1.298, 5.666], [10.492, 2.656, 8.378], [0.578, 3.699, 7.283], [7.689, 8.561, 10.086], [4.987, 2.646, 10.925], [1.526, 7.258, 9.967], [2.178, 10.206, 10.345], [9.18, 1.547, 6.005], [5.447, 9.851, 9.686], [6.654, 5.392, 6.26], [1.266, 3.381, 11.504], [2.373, 9.938, 11.958], [1.204, 1.643, 8.756], [5.456, 9.311, 19.955], [8.863, 10.282, 12.699], [5.506, 1.662, 12.069], [9.537, 4.621, 12.065], [7.882, 5.614, 7.265], [3.874, 9.891, 6.289], [2.011, 6.292, 8.754], [1.186, 10.623, 12.822], [6.378, 6.218, 9.914], [5.508, 2.968, 6.122], [2.375, 5.749, 11.967], [10.183, 0.298, 5.655], [0.75, 9.684, 6.218], [4.953, 0.424, 5.587], [7.728, 7.08, 9.543], [9.308, 1.839, 7.603], [2.442, 4.389, 11.054], [10.161, 10.514, 10.186], [3.829, 3.668, 11.397], [0.666, 5.363, 5.146], [6.073, 1.426, 6.269], [3.725, 6.947, 6.452], [9.153, 5.271, 6.42], [5.13, 4.514, 8.26], [2.261, 4.849, 9.495], [10.163, 3.383, 11.26], [10.303, 4.247, 5.962], [4.221, 5.457, 5.994], [9.924, 3.422, 9.666], [0.99, 0.083, 9.247], [7.671, 0.575, 10.548], [6.319, 4.691, 9.348], [3.804, 10.355, 7.853], [9.493, 2.047, 11.834], [2.442, 7.147, 5.516], [4.506, 8.368, 6.214], [0.769, 9.697, 7.851], [0.193, 8.203, 5.752], [6.757, 9.736, 10.594], [6.099, 9.462, 12.024], [7.91, 7.113, 7.915], [4.909, 0.551, 8.803], [2.375, 8.321, 12.227], [7.689, 4.542, 8.486], [4.394, 1.798, 9.675], [3.37, 6.848, 8.048], [3.761, 10.401, 12.652], [8.985, 6.387, 10.277], [9.119, 0.541, 11.314], [0.225, 6.992, 23.14], [0.217, 2.99, 21.571], [0.225, 5.515, 21.756], [3.723, 1.738, 23.152], [10.091, 0.906, 15.14], [9.07, 10.676, 17.89], [1.975, 5.841, 23.572], [3.643, 2.858, 19.517], [1.962, 3.942, 16.264], [9.378, 7.054, 15.19], [5.472, 4.401, 22.046], [5.475, 0.59, 23.578], [0.221, 1.735, 23.151], [7.221, 10.768, 21.757], [5.228, 10.541, 16.392], [5.366, 1.72, 19.587], [1.958, 9.354, 20.006], [-0.092, 5.182, 17.891], [5.526, 5.337, 18.131], [5.265, 10.618, 18.405], [7.223, 6.991, 23.142], [3.72, 8.238, 21.564], [0.223, 10.77, 21.75], [7.583, 6.533, 14.713], [1.972, 3.032, 23.526], [7.218, 2.991, 21.566], [3.802, 6.502, 17.782], [3.391, 2.587, 16.144], [5.476, 8.281, 23.519], [7.222, 1.739, 23.15], [3.724, 10.766, 21.763], [1.973, 4.399, 22.05], [8.619, 4.174, 19.863], [9.17, 2.078, 18.203], [2.23, 1.488, 19.927], [7.863, 4.593, 14.759], [5.473, 9.653, 22.047], [8.972, 9.656, 22.036], [8.155, 0.65, 14.4], [0.222, 8.357, 19.417], [1.505, 6.637, 16.279], [3.724, 6.986, 23.147], [1.967, 8.284, 23.517], [8.965, 3.035, 23.528], [7.219, 8.241, 21.557], [2.047, 5.288, 17.926], [5.902, 5.527, 15.957], [8.974, 5.846, 23.57], [3.722, 5.515, 21.756], [8.933, 9.554, 19.679], [8.973, 8.286, 23.507], [3.636, 7.862, 19.449], [3.72, 2.987, 21.567], [1.972, 9.652, 22.042], [3.475, 9.436, 18.184], [5.465, 6.827, 19.616], [7.2, 0.693, 18.434], [7.521, 6.164, 18.178], [7.166, 7.9, 19.475], [8.974, 0.591, 23.568], [5.473, 5.839, 23.57], [3.969, 3.938, 17.733], [4.992, 3.118, 15.126], [7.262, 2.63, 19.261], [1.968, 0.589, 23.571], [2.35, 1.212, 15.138], [7.222, 5.518, 21.754], [0.225, 8.24, 21.553], [5.47, 3.032, 23.521], [8.971, 4.403, 22.051], [6.754, 3.597, 17.504], [9.164, 6.993, 19.847], [6.189, 8.037, 14.957], [1.725, 7.022, 19.142], [0.647, 10.368, 18.077], [0.074, 7.036, 12.218], [7.637, 2.255, 15.32], [3.684, 6.963, 15.06], [8.077, 9.927, 15.986], [9.906, 8.298, 17.506], [3.436, 1.4, 17.801], [2.253, 4.381, 19.724], [7.942, 6.647, 12.754], [9.042, 5.525, 18.878], [2.215, 10.723, 18.754], [0.216, 7.767, 16.057], [6.564, 3.711, 15.66], [1.087, 10.674, 14.602], [6.388, 9.343, 16.073], [6.49, 8.698, 17.738], [9.963, 3.484, 15.97], [5.558, 4.176, 19.833], [6.182, 0.259, 14.12], [1.162, 8.988, 15.132]]}, "run_times": ["melt and quench of 2 cells with the learned potential PET-MAD, 64 runs (166 atoms): 2,185 to 6,612 s each on 4 vCPUs (AMD EPYC, Intel Xeon).", "r²SCAN relaxation, 128 runs (166 atoms): 106 to 1,053 s each on 16 vCPUs (AMD EPYC, Intel Xeon).", "HSE06 single point, 4 runs (166 atoms): 388 to 528 s each on 16 vCPUs (AMD EPYC)."]}